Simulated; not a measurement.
{"formula": "BaLaAgSe2S", "space_group": "Cmcm", "property": "point defect", "of": {"defect": "N on S's site"}, "method": {"name": "DD-RSH-CAM supercell at one k-point, with the atoms held where r²SCAN+rVV10 left them after a search in PBEsol, and corrected for its size", "program": "VASP 6.6.1, with our DFT code for the band gap and the permittivities, and pydefect 0.10.1 for the correction", "known_error": "Four deep acceptors' levels were 0.4 to 1.2 eV deeper than measured."}, "notes": ["Charges from +3 to −1 were calculated, in a supercell of 48 atoms whose images lie 9.6 Å apart. There, at one mean-value k-point, away from Γ, VASP relaxed 21 defect structures with PBEsol, and then, with r²SCAN+rVV10, the best at each charge that the defect held. A relaxation stops, often at its first step in the second functional, once it is predicted to gain under 4 meV more in the first or 8 meV in the second, and that gain is counted. One that runs out of steps may have up to 50 meV left. The size correction (after Kumagai and Oba) uses a static permittivity of 12.4 to 15.5 by axis.", "The remaining notes are on the crystal's structure and ground state.", "r²SCAN+rVV10 puts Cu's and Ag's filled d levels too high, so such a compound's gap is typically 0.6 to 1.1 eV too narrow, and can close."], "caution": "Some of these results are doubtful; see the notes after them.", "values": {"host_band_gap_eV": 2.61, "stable_charges": [3, 0, -1], "transition_levels": [{"charges": "+3/0", "above_valence_band_eV": 0.07, "below_conduction_band_eV": 2.54}, {"charges": "0/-1", "above_valence_band_eV": 0.8, "below_conduction_band_eV": 1.81}]}, "structure": {"cell": {"a": 4.343, "b": 14.02, "c": 10.804}, "sites": [["Ag", "4c", 0, 0.4732, 0.25], ["Ba", "4c", 0, 0.7399, 0.25], ["La", "4a", 0, 0, 0], ["Se", "8f", 0, 0.3567, 0.0588], ["S", "4c", 0, 0.0755, 0.25]], "relaxed_in": "r²SCAN+rVV10", "starting_structure": "a calculated one from the Open Quantum Materials Database"}, "ground_state": {"method": "r²SCAN+rVV10", "program": "our DFT code", "energy_above_hull_meV_per_atom": 0, "magnetic_order": "none"}, "notes_on_the_results": {"notes": ["VASP then ran DD-RSH-CAM on six of the defect's structures and on the perfect cell, with the atoms held. Those are the states that were stable in r²SCAN or might become so, and the hybrid hasn't tested any other charge. The valence-band top is the perfect cell's highest level, moved by r²SCAN's step from its k-point to the true top, and the gap of 2.6 eV is DD-RSH-CAM's by our DFT code. DD-RSH-CAM's share of exact exchange falls from 100% at short range to 16% at long range, which is the inverse of the crystal's electronic permittivity, and is half way between at 0.4 Å.", "As the Fermi level rises through the gap, the defect's charge goes from +3 to 0, then −1. (+3/0) lies 0.07 eV above the valence-band top and 2.54 eV below the conduction-band bottom. It takes more than one electron at once (negative U), and there the charge +2 lies 0.15 eV higher and +1 lies 0.54 eV higher. (0/−1) lies 0.80 eV above the valence-band top and 1.81 eV below the conduction-band bottom.", "Counting from the valence-band top, the study from r²SCAN+rVV10's energies, in HSE06's gap of 2.3 eV, has (0/−1) at 0.45 eV. That puts (0/−1) 1.86 eV below HSE06's conduction-band bottom.", "At a charge of −1, it has 2 La at 2.42 Å, 2 Ag at 2.45 Å and 2 Ba at 3.08 to 3.12 Å, where S had 2 Ag at 2.60 Å, 2 La at 2.90 Å and 2 Ba at 3.17 Å. At a charge of 0, with one unpaired electron and 74% of the atoms' spin on one N, it has 2 Ag at 2.24 Å and 2 La at 2.53 Å, where S had 2 Ag at 2.60 Å, 2 La at 2.90 Å and 2 Ba at 3.17 Å (of which 2 Ba are now 3.51 Å away), and lies 0.4 Å off the site. At a charge of +3, it has 1 S at 1.67 Å, 1 Ag at 2.08 Å and 1 Ba at 2.85 Å, where S had 2 Ag at 2.60 Å, 2 La at 2.90 Å and 2 Ba at 3.17 Å (of which 1 Ag is now 5.78 Å away, 1 Ba is now 4.86 Å away and 2 La are now 3.82 to 4.94 Å away), and lies 3.2 Å off the site.", "At a charge of +3, DD-RSH-CAM leaves a force of 1.4 eV/Å, net of any in the perfect cell, on an atom, so that state might gain up to some tenths of an eV by relaxing.", "Much of the conduction-band bottom lies on La, whose 4f levels r²SCAN+rVV10 misplaces, so the defect's levels are less sure than usual. That near the valence-band top, and at so high a charge, (+3/0) may not lie in the gap at all, given the error of the correction for the cell's size.", "At a charge of +3 it has moved so far that it is really an interstitial beside a vacancy. Only the nearest neighbours are listed, so longer bonds may be left out."]}, "run_times": {"this_property": ["Our DFT code, r²SCAN DFPT permittivity and Born charges with their ground state (12 atoms, 48 k-points, further k-points of its own for the field's response): 38 s on 16 vCPUs (AMD EPYC).", "Our DFT code, RPA@r²SCAN dielectric matrix at one q-point with its ground state (12 atoms, 3 k-points, 1,372 empty bands, 150 eV screening cutoff): 59 s on 16 vCPUs (Intel Xeon).", "Our DFT code, DD-RSH-CAM single point (12 atoms, 48 k-points): 2.3 min on 16 vCPUs (AMD EPYC).", "Our DFT code, DD-RSH-CAM's screened stand-in single point with band energies (12 atoms, 48 k-points, bands at 2 k-points): 2.0 min on 16 vCPUs (AMD EPYC).", "Our DFT code, r²SCAN single point, 2 runs (12 atoms): 12 s (48 k-points) and 18 s (144 k-points) on 4 vCPUs (AMD EPYC).", "Our DFT code, r²SCAN single point with band energies (12 atoms, 48 k-points, bands at 52 k-points): 10 s on 16 vCPUs (AMD EPYC).", "Our DFT code, r²SCAN single point with band energies, 2 runs (12 atoms, 48 k-points): 13 s (bands at 16 k-points) and 14 s (bands at 8 k-points) on 4 vCPUs (AMD EPYC).", "Our DFT code, HSE06 single point with band energies (12 atoms, 48 k-points, bands at 2 k-points): 4.6 min on 16 vCPUs (Intel Xeon).", "Our DFT code, r²SCAN single point with band energies (12 atoms, 81 k-points, bands at 4 k-points): 21 s on 4 vCPUs (Intel Xeon).", "Our DFT code, r²SCAN DFPT Γ-point phonons, permittivity and Born charges with their ground state (12 atoms, 48 k-points, further k-points of its own for the field's response): 55 s on 16 vCPUs (AMD EPYC).", "pydefect, finite-size charge corrections, 32 runs: 1 to 4 s each on 4 vCPUs, summing to 78 s.", "Its runs, timed or not, include those on the perfect crystal, and the semilocal search for the defect's structures."]}}